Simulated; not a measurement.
{"formula": "ErTiSi", "space_group": "P4/nmm", "property": "electric field gradients and quadrupole couplings", "method": {"name": "r²SCAN", "program": "our DFT code", "known_error": "In our tests on 74 crystals, none a known magnet or with a U, 83 quadrupole couplings lay typically 10% from the measured ones, but small ones can be far off, and in four salts with nearly degenerate d orbitals Fe's Mössbauer splittings were mostly 1.6 to 3 times too large."}, "notes": ["The gradients are for atoms at rest. Vzz is the tensor's principal value of largest size. A coupling is the size of eQVzz/h, for the isotope's tabulated quadrupole moment Q (Stone, IAEA, INDC(NDS)-0833, 2021).", "The gradients are those of the magnetic state, whose order, uneven filling of the orbitals or slight distortion can give a site a gradient or an asymmetry that the structure's symmetry forbids. Where it makes a site's atoms differ, the largest is given. An NQR line leaves out the hyperfine field of that order, which would split it.", "In our tests on five metals of lanthanides with 4f in the core, each relaxed in both codes, our DFT code's and VASP's gradients at atoms other than the lanthanide and Pt differed by up to a quarter, and small ones and their asymmetries by more.", "Any hyperfine field from the 4f moments of Er is left out.", "The remaining notes are on the crystal's structure and ground state.", "Er is calculated as trivalent, with its 4f electrons held in the core, so their moment and levels are left out. Its PAW file is pslibrary's, regenerated with an added f projector that was set by agreement with VASP.", "r²SCAN can give a metal moments that are too large, or that the real one lacks, and can choose the wrong order."], "caution": "Some of these results are doubtful; see the notes after them.", "structure": {"origin_choice": 2, "cell": {"a": 3.993, "c": 7.561}, "sites": [["Er", "2c", 0.25, 0.25, 0.3481], ["Ti", "2a", 0.75, 0.25, 0], ["Si", "2c", 0.25, 0.25, 0.7588]], "relaxed_in": "r²SCAN", "starting_structure": "a calculated one from the Materials Project"}, "values": {"sites": {"Er": {"Vzz_1e21_V_per_m2": null}, "Ti": {"Vzz_1e21_V_per_m2": -0.86, "asymmetry": 0.0, "Vzz_axis": "along c", "isotope": "49Ti", "quadrupole_coupling_size_MHz": 5.15, "highest_NQR_line_MHz": 1.1}, "Si": {"Vzz_1e21_V_per_m2": 0.35, "asymmetry": 0.0}}}, "ground_state": {"method": "r²SCAN", "program": "our DFT code", "energy_above_hull_meV_per_atom": 0, "magnetic_order_without_4f_moments": "ferromagnetic"}, "notes_on_the_results": {"notes": ["In 10²¹ V/m², Vzz comes out as −7.34 (asymmetry 0.00) at Er. That isn't given as a value, since the 4f electrons are frozen as a round shell, which leaves out their own gradient.", "At Si, a coarser mesh of k-points may change the gradient by up to a quarter, or by 0.04 × 10²¹ V/m² where it is small."]}, "run_times": {"this_property": ["Our DFT code, r²SCAN single point with electric field gradients, 2 runs (6 atoms, spin-polarised): 23 s (1,452 k-points) and 41 s (3,388 k-points) on 16 vCPUs (AMD EPYC)."]}}